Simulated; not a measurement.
{"fragment": "MoCl", "formula": "MoCl", "face": "hexagonal MoSi₂(10-11)", "about": "Part of a network of reactions for the thermal atomic layer deposition of MoSi2 on itself. The slab was cut from the crystal at rev-vdW-DF2's lattice (a = 4.612, c = 6.600 Å), and is 6.8 Å thick, with its lowest 45% of atoms held and Si outermost. In rev-vdW-DF2 it had the lowest surface energy, by only 0.7%, of 24 endings of 6 low-index faces that aren't polar, each in its smallest cell, at chemical potentials midway between those of the film's equilibria with its two neighbouring solids. In rev-vdW-DF2's tests of this slab with Cl, CO and an adatom, a finer k-mesh than the energies' moved an energy of adsorption by up to 0.02 eV (1.5%), a wider cell (where the site was the same) by 0.02 eV (1.3%), and more held layers by 0.03 eV (2.0%), where the percentages are of those energies' mean size. The solid MoSi2 of a cycle's reactions is the usual form, against which this one's static energy is +0.028 eV an atom in rev-vdW-DF2. The film is taken to be this form of the crystal, though it may grow in another, or be amorphous.", "method": "Plane-wave PAW DFT. rev-vdW-DF2 made the structures and vibrations, from starts that learned potentials proposed, and r²SCAN+rVV10, optB88-vdW and RPBE are single points on those structures. optB88-vdW is close kin to rev-vdW-DF2, so their agreement shows little, and RPBE has no dispersion, so it binds large fragments too weakly. A star marks what is adsorbed. Each fragment is alone in its cell on a clean face, where a film that grows is crowded and rough. Energies are electronic, with no zero-point energy unless they say so. The slab is Mo18Si42, with its lowest 27 atoms held, in a cell of 1.07 nm² by 22.5 Å, with a dipole correction. Its k-mesh is 2×2 shifted for structures and 3×3 for energies, which are extrapolated from a Gaussian smearing of 0.2 eV. Each energy had a search for lower electronic states. rev-vdW-DF2's also tested for a magnet, and the other methods have spin only where it found one. Free molecules and solids were relaxed in rev-vdW-DF2 too, in cells and meshes of their own, and each method has one cutoff for them and the slab. Atoms count as bonded within 1.22 times the sum of their covalent radii plus 0.1 Å, and hollows of different stacking aren't told apart. Wavenumbers are with the slab held still, so by the reduced mass the stretch of a bond to one of its atoms is too low, by up to about half where that atom is much the lighter.", "search": "The learned potential PET-MAD relaxed 40 starts, which were made by docking it at random sites. It then tried 16 changes to the lowest. Another learned potential relaxed 48 more starts. DFT relaxed 5 of the proposed structures.", "known_errors": ["Against 9 binding energies of H, O and small molecules on Ru, Rh and Ir, derived from measurements, the mean absolute error was 0.33 eV (29% of the mean size) in rev-vdW-DF2, 0.49 (43%) in r²SCAN+rVV10, 0.33 (29%) in optB88-vdW and 0.29 (25%) in RPBE. In rev-vdW-DF2, all of them were too strong. RPBE's error is mostly that of NH₃ and two alkanes, which it binds too weakly or not at all. In rev-vdW-DF2, 7 differences between them of over 0.2 eV (0.61 on average) were 25% off, and 100% had the right sign. So rev-vdW-DF2 missed our pass mark (0.2 eV and 25%, with differences under 50% off and 85% right in sign). Trends between faces are barely tested. No measured case had a halogen, a precursor or a large ligand, or was on Mo or a compound.", "In all 26 whole reactions that were checked against tabulated enthalpies (of metal halides, carbonyls and RuO₄), all four methods put the way from the gaseous precursor to the film too far uphill, by a mean 1.6 to 1.9 eV a molecule (47% to 57% of the mean size). Their spread doesn't show this error, and how it's shared among the steps is unknown.", "A random 75 early fragments were searched again, about three times as hard and from another seed. In rev-vdW-DF2 that found a state over 0.1 eV lower (3% of a mean formation energy) in 6 of them, by at most 0.8 eV. The larger ones among them had had about 50 to 65 starts on PET-MAD, where later ones have 112."], "formation_energy_eV": {"reaction": "Mo(solid) + HCl(g) → MoCl* + 0.5 H2(g)", "rev-vdW-DF2": -1.01, "r²SCAN+rVV10": -1.22, "optB88-vdW": -1.11, "RPBE": -0.91, "range": "0.31 eV, 29% of their mean size (0.21 eV without RPBE)", "signs": "agree"}, "in_rev-vdW-DF2": {"bonded": "Mo to 2 Mo and 3 Si", "bonds_to_the_slab_Å": {"Mo1–Si(s)": [2.32, 2.4, 2.42], "Mo1–Mo(s)": [2.66, 3.43]}, "own_bonds_Å": {"Mo1–Cl2": 2.27}, "bader_charge_e": -0.1, "bader_charges_e": {"Mo1": 0.42, "Cl2": -0.52}, "work_function_eV": {"clean": 5.07, "with_it": 5.26}, "d_band_centre_of_the_bonded_atoms_when_clean_eV": -0.2, "largest_move_of_a_slab_atom_Å": 0.44, "wavenumbers_cm-1": "49 62 167 188 221 399", "poses_and_their_eV_above_it_on_the_structures_mesh": [["Mo to 2 Mo and 3 Si", 0.0], ["Mo to 1 Mo and 4 Si", 0.19], ["Mo to 3 Mo and 3 Si", 0.35]], "structure_Å": "Mo1 0.00 0.00 0.82; Cl2 0.66 0.36 2.96; Mo(s) -1.17 -0.91 -2.28; Mo(s) 1.71 -0.46 -1.16; Si(s) -0.18 1.35 -1.18; Si(s) -2.28 0.05 0.06; Si(s) -0.51 -2.14 0.07"}, "run_times": ["a search for a fragment's poses with the learned potential PET-MAD (62 atoms): 90 s on 16 vCPUs (AMD EPYC).", "relaxations with a learned potential, and not DFT (62 atoms): 8 s on one shared H100.", "rev-vdW-DF2 relaxation of a slab, 6 runs (60 to 62 atoms): 35 to 148 s each on 16 vCPUs (AMD EPYC, Intel Xeon).", "rev-vdW-DF2 single point on a slab, with a search for lower electronic states, 3 runs (60 to 62 atoms): 17 to 338 s each on 16 vCPUs (AMD EPYC, Intel Xeon).", "r²SCAN+rVV10 single point on a slab, with a search for lower electronic states, 2 runs (60 to 62 atoms): 61 to 273 s each on 16 vCPUs (AMD EPYC).", "optB88-vdW single point on a slab, with a search for lower electronic states, 2 runs (60 to 62 atoms): 56 to 101 s each on 16 vCPUs (Intel Xeon).", "RPBE single point on a slab, with a search for lower electronic states, 2 runs (60 to 62 atoms): 26 to 34 s each on 16 vCPUs (AMD EPYC, Intel Xeon).", "rev-vdW-DF2 force constants of an adsorbate by finite differences in the DFT code (62 atoms): 104 s on 16 vCPUs (AMD EPYC)."]}